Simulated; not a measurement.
{"formula": "Ga7AlAs8", "space_group": "F-43m", "property": "large polarons", "method": {"name": "r²SCAN, by Fröhlich's model and Feynman's solution of it, from the band masses, the Born charges and the vibrations at Γ", "program": "dft", "known_error": "In our tests on six simple semiconductors and halides, the electrons' coupling lay within 20% of the value that follows from measurements in five (listed by Devreese, arXiv:cond-mat/0004497) and was half of it in CuCl (whose measured phonon we took from memory), and holes, edges of d or f bands and compounds of Pb, Bi or Po weren't tested."}, "notes": ["Spin–orbit coupling is left out. Where the edge is made of the p, d or f levels of As, it can change a mass severalfold, and the other values change with the mass.", "Masses are in electron masses, at the polar phonons' energy from each band edge, and α is the Fröhlich coupling. The model leaves out short-range forces, which can trap a carrier whatever its α."], "caution": "Some of these results are doubtful; see the notes after them.", "structure": {"cell": {"a": 11.337}, "sites": [["Ga", "4a", 0, 0, 0], ["Ga", "24g", 0.0002, 0.25, 0.25], ["Al", "4b", 0.5, 0.5, 0.5], ["As", "16e", 0.3751, 0.3751, 0.3751], ["As", "16e", 0.875, 0.875, 0.875]], "relaxed_in": "r²SCAN", "starting_structure": "an ordered model of a disordered alloy, made by putting other elements into a structure from the Materials Project or the Crystallography Open Database and relaxing it with the learned potential PET-OMat"}, "values": {"electron_frohlich_coupling": 0.066, "electron_polaron_binding_meV": 2.4, "electron_polaron_mass_m_e": 0.064, "hole_frohlich_coupling": 0.166, "hole_polaron_binding_meV": 6.0, "hole_polaron_mass_m_e": 0.42, "mean_longitudinal_polar_phonon_meV": 36}, "ground_state": {"method": "r²SCAN", "program": "dft", "energy_above_hull_meV_per_atom": 1, "magnetic_order": "none"}, "notes_on_the_results": {"notes": ["ε∞ is 11.12 and ε₀ is 13.1, and 1/ε∞ − 1/ε₀, as a mean over directions, is 0.0136. The longitudinal polar modes that screen most lie between 35 and 45 meV.", "Electrons: the conductivity mass is 0.063, and α uses ⟨√m⟩² = 0.063. Summed over the polar modes, α is 0.07, and with a mean phonon of 36 meV the length √(ħ/2mω) is 40.7 Å. The polaron is bound by 2.4 meV, and its mass is 0.064.", "Holes: the conductivity mass is 0.41, and α uses ⟨√m⟩² = 0.40, over 3 bands. Summed over the polar modes, α is 0.17, and with a mean phonon of 36 meV the length √(ħ/2mω) is 16.2 Å. The polaron is bound by 6.0 meV, and its mass is 0.42. With the band's anisotropy, the coupling is taken to add to the polaron's mass as α = 0.18 would in a round band. By direction and band, the masses run from about 0.051 to 2.0 or more, so one mass stands for them only roughly.", "With so narrow a calculated gap, ε∞ and a light band's mass can be far off, and the polarons' values with them.", "The remaining notes are on the crystal's structure and ground state.", "At its size, the gap in r²SCAN is typically 20 to 40% too narrow, by our tests, and can be under half the real one."]}, "run_times": {"this_property": ["r²SCAN DFPT Γ-point phonons, permittivity and Born charges with their ground state (16 atoms, 4×4×4 k-mesh, 7×7×7 k-mesh for the density and further k-points of its own for the field's response): 89 s on 16 vCPUs (AMD EPYC).", "r²SCAN single point with band energies (16 atoms, 3×3×3 k-mesh, bands at 49 k-points): 17 s on 16 vCPUs (AMD EPYC).", "Together these used 28 vCPU-minutes."]}}